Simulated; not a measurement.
{"formula": "RhCu", "space_group": "P4/nmm", "property": "optical response and colour of a metal", "method": {"name": "r²SCAN", "program": "dft", "known_error": "In our tests on 21 metals, its reflectance near 633 nm missed the measured one by 4 percentage points in the median, but by 19 to 28 in copper, TiN and AuAl₂, and in an earlier test by 38 in VN."}, "notes": ["The spectrum is that of independent particles, without local fields or spin–orbit coupling. The free electrons' damping isn't calculated, but taken as 0.1 eV. The transitions between bands are smeared by 0.1 eV, and their lifetimes, which would smooth peaks and dips, are left out.", "A reflectance is a flat surface's at normal incidence, and the colour is that of its mirror reflection in daylight. They and ε are means over polarisations. The film is free-standing and has that mean ε, and the sunlight is AM1.5G. The sphere is far smaller than the wavelength, and a value for a range is a mean over photon energy.", "r²SCAN puts the filled d bands of Cu too high, so any transitions from them begin too low, in a true metal by some tenths of an eV.", "The lowest plasmon is taken as the first energy at which ε₁ rises through zero with an ε₂ under 2, or under 5 if that zero is sharp."], "caution": "The crystal's structure or ground state is in some doubt; see the notes after the results.", "structure": {"origin_choice": 2, "cell": {"a": 2.685, "c": 7.053}, "sites": [["Rh", "2c", 0.25, 0.25, 0.129], ["Cu", "2c", 0.25, 0.25, 0.6139]], "relaxed_in": "r²SCAN", "starting_structure": "a calculated one from the Alexandria database"}, "values": {"unscreened_plasma_energy_of_free_electrons_eV": 5.06, "least_unscreened_plasma_energy_over_polarisations_eV": 4.61, "polarisation_of_plasmon_and_onset": "across c", "lowest_plasmon_eV": null, "interband_onset_eV": null, "reflectance_percent": {"450 nm": 68, "550 nm": 71, "633 nm": 72, "650 nm": 72}, "permittivity_at_633_nm": {"ε1": -17, "ε2": 30}, "interband_ε2": {"0.5 eV": 89, "0.75 eV": 109, "1 eV": 89, "1.25 eV": 53, "1.5 eV": 43, "2 eV": 29, "3 eV": 14, "5 eV": 5.0}, "plasmonic_quality_−ε1/ε2_at_633_nm": 0.57, "colour_CIELAB": {"L*": 87, "a*": 0, "b*": 2, "C*": 2}, "sunlight_absorbed_by_an_opaque_piece_percent": 26, "daylight_through_a_10_nm_film_percent": 14, "width_of_hyperbolic_range_eV": 0.0, "absorption_of_a_small_sphere_in_water_um2_per_um3": {"400 to 700 nm": 10, "700 to 1350 nm": 2.4}, "mean_interband_ε2_from_800_to_2500_nm": 77}, "ground_state": {"method": "r²SCAN", "program": "dft", "energy_above_hull_meV_per_atom": 35, "magnetic_order": "none"}, "notes_on_the_results": {"notes": ["The free electrons' plasma energy is 5.06 eV (5.3 across c and 4.6 along c). The plasmon is given for light polarised across c, where the crystal conducts best. That polarisation's ε₁ first rises through zero at 0.61 eV, but with an ε₂ of 91 that is too damped to count as a plasmon. That polarisation has no plasmon up to 24 eV.", "Up to 8 eV, the mean ε₂ of the transitions between bands has a local peak of 122 at 0.8 eV. For light polarised across c, the ε₂ of the transitions between bands is already over 1 at 0.3 eV, the lowest energy that is looked at, so no onset is given.", "At 633 nm, depending on the polarisation, it reflects 74% across c and 69% along c, a contrast of 4 points by the unrounded values.", "The absorption of a small sphere of it in water has no strong, clear peak between 0.5 and 5 eV, but rises to 109 μm² per μm³ by 5 eV. The sphere's plasmon needs ε₁ near −3.5 and a small ε₂.", "From 0.61 eV to 0.81 eV, ε₁ is negative for one polarisation and positive for another. But to count as hyperbolic it has to be larger in size than ε₂ in both, and no such range is 0.05 eV wide. Within that stretch it comes nearest at 0.69 eV, where ε is 26 + 112i across c and −30 + 76i along c.", "The remaining notes are on the crystal's structure and ground state.", "Learned potentials relaxed some other structures of this formula and put them higher, and DFT didn't calculate them, so one may still be lower."]}, "run_times": {"this_property": ["r²SCAN single point with independent-particle optics (4 atoms, 1,152 k-points, 65 bands, k·p interpolation between the k-points): 47 s on 4 vCPUs (AMD EPYC)."]}}